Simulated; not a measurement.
{"formula": "Rb5Br4Cl", "space_group": "I4/mmm", "property": "refractive index and optical absorption", "method": {"name": "r²SCAN+rVV10 by independent particles, moved to HSE06's gap, without excitons, local fields, phonons or spin–orbit coupling", "program": "dft", "known_error": "In our tests on 54 crystals with direct gaps over 1.2 eV, it missed the refractive index measured below the gap by 3% on average, while Abbe numbers were about a quarter too high, and absorption near the edge was often only half the measured."}, "notes": ["The onsets rest on HSE06's gap, which is too narrow in such halides, and leave out excitons, which lower a real edge and so take back part of that error. In our tests on five, that gap lay from 1.5 eV under the measured edge of absorption to 0.3 above it.", "The remaining notes are on the crystal's structure and ground state.", "The gap of a halide in r²SCAN+rVV10 is typically 25 to 35% too narrow, by our tests."], "caution": "Some of these results are doubtful; see the notes after them.", "structure": {"cell": {"a": 4.805, "c": 33.927}, "sites": [["Rb", "2a", 0, 0, 0], ["Rb", "4e", 0, 0, 0.2], ["Rb", "4e", 0, 0, 0.4027], ["Br", "4e", 0, 0, 0.0994], ["Br", "4e", 0, 0, 0.3011], ["Cl", "2b", 0, 0, 0.5]], "relaxed_in": "r²SCAN+rVV10", "starting_structure": "a calculated one from the Alexandria database"}, "values": {"refractive_index_at_long_wavelengths": 1.59, "electronic_permittivity": 2.53, "refractive_index_at_589_nm": 1.61, "birefringence_at_long_wavelengths": 0.0, "birefringence_at_589_nm": 0.0, "abbe_number": 40, "onset_of_direct_absorption_at_1_per_μm_eV": 5.61, "onset_above_band_gap_eV": 0.04, "onset_of_direct_absorption_at_10_per_μm_eV": 6.45, "direct_absorption_at_589_nm_per_μm": 0, "efficiency_of_an_ideal_solar_cell_0.5_μm_thick_by_direct_absorption_percent": 0.0}, "ground_state": {"method": "r²SCAN+rVV10", "program": "dft", "energy_above_hull_meV_per_atom": 8, "magnetic_order": "none"}, "notes_on_the_results": {"notes": ["Every transition is moved up by 0.68 eV, which makes the least direct gap 5.57 eV, as in HSE06. That is also its band gap.", "The transition across r²SCAN+rVV10's least direct gap, at Γ, is allowed: its Kane energy 2|p|²/m is 3.20 eV, as a mean over polarisations (4.8 across c and 0.00 along c). That is summed over the 2 transitions within about 0.03 eV of the lowest. Another strong transition lies only 0.08 eV higher, and isn't counted.", "The polarisations' onsets lie close together: their spread, from where one reaches 1 per μm to where all do, is 0.05 eV.", "Up to 13 eV, the mean ε₂, smoothed by 0.1 eV, has peaks of 3.9 at 8.3 eV and 4.0 at 10.7 eV.", "Spin–orbit coupling, which is left out, narrows the least direct gap by 0.17 eV, and may move the onsets by as much."]}, "run_times": {"this_property": ["HSE06 single point with band energies (10 atoms, 25 k-points, bands at 4 k-points): 10 s on 16 vCPUs (AMD EPYC).", "r²SCAN+rVV10 single point with independent-particle optics (10 atoms, 49 k-points, 106 bands, k·p interpolation between the k-points): 48 s on 4 vCPUs (AMD EPYC).", "r²SCAN+rVV10 single point with independent-particle optics (10 atoms, 49 k-points, 1 k-point for the optics, 35 empty bands): 29 s on 4 vCPUs (Intel Xeon).", "Together these used 7.8 vCPU-minutes."]}}